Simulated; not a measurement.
{"formula": "La2AlSn", "space_group": "Amm2", "property": "magnetic moments under pressure", "method": {"name": "r²SCAN, from cells of slightly less and more volume with the shape and atoms relaxed, at 0 K", "program": "dft", "known_error": "In our tests of r²SCAN on three strongly magnetic metals, the net moment's fall with pressure was within 12% of the measured one in two of them, but three times too small in YFe₂, and in 29 crystals whose d ln m/d ln V was 1 or more, another meta-GGA found no magnetic order in half, and typically differed by a factor of two in the rest."}, "notes": ["The values leave out spin–orbit coupling.", "The remaining notes are on the crystal's structure and ground state.", "r²SCAN can give a metal moments that are too large, or that the real one lacks, and can choose the wrong order."], "caution": "The crystal's structure or ground state is in some doubt; see the notes after the results.", "values": {"log_moment_slope_with_log_volume": -0.04, "hydrostatic_bulk_modulus_GPa": 55.0}, "structure": {"cell": {"a": 4.398, "b": 4.745, "c": 11.923}, "sites": [["La", "2a", 0, 0, 0], ["La", "2b", 0.5, 0, 0.2834], ["Al", "2a", 0, 0, 0.7173], ["Sn", "2b", 0.5, 0, 0.5715]], "relaxed_in": "r²SCAN", "starting_structure": "a guess, made by putting other elements into another crystal's structure, and relaxing or resizing it with learned potentials"}, "ground_state": {"method": "r²SCAN", "program": "dft", "energy_above_hull_meV_per_atom": 36, "magnetic_order": "ferromagnetic", "kind_of_order_is_decided_in_this_method": false}, "notes_on_the_results": {"notes": ["With 2% less and more volume (steps of 0.02 in ln V), and the shape and atoms relaxed, in the same magnetic order, the pressure changes by +1.14 and −1.06 GPa, which is a bulk modulus of 55.0 GPa. Each 1% of volume changes a by 0.32%, b by 0.37% and c by 0.31%.", "The integral of the spin density's size, which is 0.29 μB per atom, changes by +0.11% when squeezed and by −0.06% when stretched, so d ln m/d ln V is −0.04. The net moment changes by +0.006 and −0.005 μB per formula unit.", "The remaining notes are on the crystal's structure and ground state.", "The magnetic order is undecided, since the lowest states are too close to rank with confidence."]}, "run_times": {"this_property": ["r²SCAN relaxation in a fixed cell, 6 runs (4 atoms, 1,760 k-points, spin-polarised): from 19 s (1 step) to 1.9 min (4 steps) on 16 vCPUs, summing to 6.1 min."]}}